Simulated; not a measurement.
{"formula": "C20H36N4O4P2S4", "space_group": "P-1", "property": "band gap", "method": {"name": "HSE06, without phonons or spin–orbit coupling, but for the values that name the coupling", "program": "dft", "known_error": ""}, "notes": ["Coordinates of k are in the reciprocal axes of the conventional cell."], "structure": {"cell": {"a": 7.597, "b": 8.161, "c": 12.123, "alpha": 73.29, "beta": 78.11, "gamma": 78.33}, "sites": [["C", "2i", 0.0008, 0.3229, 0.5161], ["C", "2i", 0.0521, 0.7329, 0.9594], ["C", "2i", 0.1407, 0.9421, 0.7661], ["C", "2i", 0.1387, 0.5565, 0.5329], ["C", "2i", 0.1368, 0.3803, 0.5489], ["C", "2i", 0.2049, 0.7944, 0.8646], ["C", "2i", 0.2689, 0.7976, 0.1663], ["C", "2i", 0.3536, 0.7457, 0.5439], ["C", "2i", 0.3941, 0.1951, 0.8558], ["C", "2i", 0.4594, 0.6994, 0.1534], ["H", "2i", 0.0149, 0.1619, 0.0005], ["H", "2i", 0.0053, 0.1861, 0.5273], ["H", "2i", 0.0422, 0.9053, 0.7269], ["H", "2i", 0.0487, 0.3055, 0.0767], ["H", "2i", 0.0749, 0.0534, 0.7999], ["H", "2i", 0.1035, 0.6232, 0.0268], ["H", "2i", 0.1697, 0.7117, 0.1787], ["H", "2i", 0.2539, 0.9824, 0.6983], ["H", "2i", 0.246, 0.2861, 0.586], ["H", "2i", 0.251, 0.9035, 0.0885], ["H", "2i", 0.2447, 0.8517, 0.2415], ["H", "2i", 0.261, 0.2764, 0.8562], ["H", "2i", 0.3077, 0.8302, 0.901], ["H", "2i", 0.3445, 0.4979, 0.6296], ["H", "2i", 0.3911, 0.093, 0.9371], ["H", "2i", 0.423, 0.1347, 0.7831], ["H", "2i", 0.4558, 0.147, 0.4177], ["H", "2i", 0.486, 0.6409, 0.0797], ["P", "2i", 0.4946, 0.6357, 0.7496], ["O", "2i", 0.2936, 0.6442, 0.82], ["O", "2i", 0.4705, 0.5572, 0.2609], ["N", "2i", 0.2809, 0.5986, 0.5729], ["N", "2i", 0.48, 0.7452, 0.6111], ["S", "2i", 0.3091, 0.9197, 0.434], ["S", "2i", 0.332, 0.2878, 0.1888]], "relaxed_in": "r²SCAN+rVV10", "starting_structure": "a measured one from the Crystallography Open Database"}, "values": {"band_gap_eV": 3.4, "gap_type": "indirect", "valence_top_at": "zone-boundary point k = (0.5, 0.5, 0)", "conduction_bottom_at": "zone-boundary point k = (0, 0, 0.5)", "least_direct_gap_eV": 3.58, "least_direct_gap_at": "zone-boundary point k = (0, 0, 0.5)", "band_gap_with_spin_orbit_eV": 3.4}, "ground_state": {"method": "r²SCAN+rVV10", "program": "dft", "energy_above_hull_meV_per_atom": 138, "band_gap_eV": 2.73, "magnetic_order": "none"}, "notes_on_the_results": {"notes": ["Spin–orbit coupling doesn't change the gap in r²SCAN on this structure, and so is taken not to change HSE06's.", "The remaining notes are on the crystal's structure and ground state.", "Its volume ends 5% smaller than in the measured structure from which it began. The calculation leaves out thermal and zero-point expansion."]}, "run_times": {"this_property": ["HSE06 single point with band energies (70 atoms, 18 k-points, bands at 6 k-points): 42 s on 32 vCPUs (Intel Xeon).", "r²SCAN single point, 2 runs (70 atoms): 16 s (18 k-points) and 49 s (75 k-points) on 16 vCPUs (Intel Xeon).", "r²SCAN single point with band energies, 3 runs (70 atoms, 18 k-points): from 8 s (bands at 15 k-points) to 68 s (bands at 96 k-points) on 16 vCPUs, summing to 1.8 min.", "r²SCAN+SOC single point with band energies (70 atoms, 18 k-points, with a search for the band edges over many further k-points): 23 s on 16 vCPUs (AMD EPYC).", "Together these used 75 vCPU-minutes.", "Of these, the runs added for a study of the band edges with spin–orbit coupling (methods run: r²SCAN, r²SCAN+SOC) used 52 vCPU-minutes.", "A calculation may also rest on runs that weren't added for it."]}}